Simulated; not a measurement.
{"guest": "B", "face": "hexagonal MoSi₂(10-11)", "about": "B in place of Mo, from the face inwards. That bears on whether it gathers at the face of a growing film of MoSi2, or is buried in it. The face was cut from the crystal with a = 4.61, c = 6.60 Å, with Si outermost.", "method": "Plane-wave PAW DFT in VASP 6.6.1, with its usual datasets at 450 eV. rev-vdW-DF2 made the structures, from the proposals of the learned potential PET-MAD. RPBE, BEEF-vdW and r²SCAN+rVV10 are single points on those, with all lengths scaled to each one's own lattice. The face is an ideal one, in a small cell with no other defect, and energies are electronic unless they say otherwise. The slab is Mo18Si40, 10.2 Å thick with its lowest 18 atoms held, in a cell of 0.71 nm² by 23.8 Å. Its k-mesh is 3×3 for structures and 4×4 shifted for energies, which are extrapolated from a Gaussian smearing of 0.2 eV, and have a dipole correction. The slab's runs have no spin, and each state was tested for a magnet from one start in rev-vdW-DF2. Against rev-vdW-DF2's, lengths are +0.5% in RPBE, +0.0% in BEEF-vdW, -0.5% in r²SCAN+rVV10. The guest is counted from BH3 less 3/2 H2, in the gas, and the atom that it replaces from solid Mo, which needn't be in equilibrium with this compound.", "search": "One Mo atom was replaced in each of 4 of its planes. At each site, PET-MAD relaxed 32 starts up to 1.5 Å off the site, and DFT the lowest one or two that stayed within 2.4 Å of it and left the other atoms on theirs. Any structure in which whole planes of the film had slid was set aside, even if lower, since these values are for the unfaulted film. The guest may be lower between the atoms, on top of the face, or where a neighbour has filled the site, none of which is sought here, and nor is any barrier.", "known_errors": ["Our check against measurements, mostly quoted ones, had only lone atoms in pure metals, with no halogen and only two on a lattice site. It added the interstitials' zero-point energies. For the deepest H's energy against the enthalpy of solution in the bulk, in 14 cases (H), rev-vdW-DF2 was off by a mean 0.11 eV (24% of their mean size), and by 21% in the changes between them, which met our mark. The first figure is 42% in RPBE, 52% in BEEF-vdW and 23% in r²SCAN+rVV10. For the face's state against the deepest, beside the enthalpy of segregation, in 15 cases (C, S, Si and H), rev-vdW-DF2 was off by a mean 0.29 eV (23% of their mean size), and by 56% in the changes between them, which missed our mark. The first figure is 25% in RPBE, 25% in BEEF-vdW and 30% in r²SCAN+rVV10. Those on a lattice site were off by 0.70 eV (50%) and 0.75 eV (79%), against measurements that we had marked beforehand as weak.", "In random samples, the differences between a case's states and tops moved by a mean 0.01 eV (1% of their mean size) and at most 0.10 eV, in 174 cases, with two more k-points each way in rev-vdW-DF2. Lone atoms' formation energies then moved by a mean 0.01 eV (1% of their mean size) and at most 0.14 eV, in 171 cases. The Bader charges' grid wasn't tested.", "Our DFT code, a second code with its own datasets, differed on the energies between states and tops by a mean 0.02 eV (1% of their mean size) and at most 0.14 eV, in 122 cases, and in r²SCAN+rVV10 by a mean 0.02 eV (1% of their mean size) and at most 0.15 eV, in 122 cases. It didn't repeat the formation energies.", "On lattice sites, a larger slab moved those differences in rev-vdW-DF2 by a mean 0.11 eV (13% of their mean size) and at most 0.53 eV, in 18 cases, and the formation energies by a mean 0.09 eV (5% of their mean size) and at most 0.59 eV, in 20 cases.", "Between the atoms, a larger slab moved those differences in rev-vdW-DF2 by a mean 0.08 eV (4% of their mean size) and at most 0.37 eV, in 9 cases, and the formation energies by a mean 0.05 eV (4% of their mean size) and at most 0.20 eV, in 9 cases.", "With three times the starts, on the same potential, 1 of 119 states and 1 of 15 tops were new or over 0.05 eV lower."], "sites": [{"site_under_the_outermost_atoms_Å": 1.2, "the_guest_lies": "beside or over the vacancy, rather than in it", "formation_energy_eV": {"rev-vdW-DF2": 1.73, "RPBE": 2.01, "BEEF-vdW": 2.03, "r²SCAN+rVV10": 1.92, "range": "0.30 eV, 16% of their mean size", "signs": "agree"}, "energy_over_that_at_4.6_Å_eV": {"rev-vdW-DF2": -1.75, "RPBE": -1.72, "BEEF-vdW": -1.81, "r²SCAN+rVV10": -2.03, "range": "0.31 eV, 17% of their mean size", "signs": "agree"}, "in_rev-vdW-DF2": {"move_off_the_site_Å": 2.28, "height_over_the_clean_face's_outermost_atoms_Å": 0.07, "nearest_neighbours_Å": {"Si": [1.98, 2.03, 2.03, 2.21]}, "bader_charge_e": -1.45, "largest_move_of_a_film_atom_Å": 1.33, "it_and_its_neighbours_Å": "B 0.00 0.00 0.07; Si 1.18 1.59 -0.03; Si -1.93 0.62 0.03; Si -0.70 -1.26 -1.36; Si 1.03 -1.95 0.22"}}, {"site_under_the_outermost_atoms_Å": 1.7, "the_guest_lies": "beside or over the vacancy, rather than in it", "formation_energy_eV": {"rev-vdW-DF2": 1.53, "RPBE": 1.8, "BEEF-vdW": 1.83, "r²SCAN+rVV10": 1.7, "range": "0.30 eV, 17% of their mean size", "signs": "agree"}, "energy_over_that_at_4.6_Å_eV": {"rev-vdW-DF2": -1.94, "RPBE": -1.93, "BEEF-vdW": -2.01, "r²SCAN+rVV10": -2.24, "range": "0.31 eV, 15% of their mean size", "signs": "agree"}, "in_rev-vdW-DF2": {"move_off_the_site_Å": 2.05, "height_over_the_clean_face's_outermost_atoms_Å": -0.14, "nearest_neighbours_Å": {"Si": [1.99, 2.0, 2.1, 2.29]}, "bader_charge_e": -1.46, "largest_move_of_a_film_atom_Å": 0.61, "it_and_its_neighbours_Å": "B 0.00 0.00 -0.14; Si -1.06 -1.67 -0.36; Si 1.55 0.56 -1.26; Si -0.03 2.10 -0.05; Si 1.49 -1.73 -0.04"}}, {"site_under_the_outermost_atoms_Å": 2.4, "the_guest_lies": "beside or over the vacancy, rather than in it", "formation_energy_eV": {"rev-vdW-DF2": 2.72, "RPBE": 2.98, "BEEF-vdW": 2.99, "r²SCAN+rVV10": 3.12, "range": "0.40 eV, 14% of their mean size", "signs": "agree"}, "energy_over_that_at_4.6_Å_eV": {"rev-vdW-DF2": -0.76, "RPBE": -0.75, "BEEF-vdW": -0.85, "r²SCAN+rVV10": -0.83, "range": "0.10 eV, 13% of their mean size", "signs": "agree"}, "in_rev-vdW-DF2": {"move_off_the_site_Å": 0.84, "height_over_the_clean_face's_outermost_atoms_Å": -2.64, "nearest_neighbours_Å": {"Si": [2.08, 2.13, 2.19, 2.26]}, "bader_charge_e": -1.01, "largest_move_of_a_film_atom_Å": 1.11, "it_and_its_neighbours_Å": "B 0.00 0.00 -2.64; Si -0.27 1.87 -3.50; Si -1.06 -0.85 -0.99; Si 1.07 -0.36 -4.52; Si 2.22 -0.05 -2.25"}}, {"site_under_the_outermost_atoms_Å": 4.6, "the_guest_lies": "beside or over the vacancy, rather than in it", "formation_energy_eV": {"rev-vdW-DF2": 3.48, "RPBE": 3.73, "BEEF-vdW": 3.85, "r²SCAN+rVV10": 3.94, "range": "0.46 eV, 12% of their mean size", "signs": "agree"}, "in_rev-vdW-DF2": {"move_off_the_site_Å": 1.31, "height_over_the_clean_face's_outermost_atoms_Å": -3.3, "nearest_neighbours_Å": {"Si": [2.02, 2.11, 2.12, 2.27], "Mo": [2.23]}, "bader_charge_e": -1.24, "largest_move_of_a_film_atom_Å": 0.52, "it_and_its_neighbours_Å": "B 0.00 0.00 -3.30; Si -1.27 -0.18 -1.74; Si 0.20 -2.10 -3.37; Si 2.04 -0.40 -2.90; Mo 0.69 1.52 -1.83; Si -1.93 -0.40 -4.44"}}], "doubts": ["Some of these results are doubtful; see the notes after them."], "notes_on_the_results": {"doubts": ["The state at 1.2 Å has one of the film's atoms 1.3 Å off its site, so its energy includes that rearrangement.", "The state at 1.2 Å isn't the lowest that was found. A structure with the guest over 2.4 Å from the site lies 0.23 eV lower, in rev-vdW-DF2 on the structures' mesh, and such structures weren't sought for themselves.", "The state at 2.4 Å isn't the lowest that was found. A structure with the guest over 2.4 Å from the site lies 0.89 eV lower, in rev-vdW-DF2 on the structures' mesh, and such structures weren't sought for themselves.", "The state at 4.6 Å isn't the lowest that was found. A structure with the guest over 2.4 Å from the site lies 0.80 eV lower, in rev-vdW-DF2 on the structures' mesh, and such structures weren't sought for themselves."]}, "run_times": ["rev-vdW-DF2 single points on a crystal at several volumes in VASP, 2 runs (1 to 9 atoms): 353 to 502 s each on 16 vCPUs (AMD EPYC, Intel Xeon).", "RPBE single points on a crystal at several volumes in VASP, 2 runs (1 to 9 atoms): 25 to 166 s each on 16 vCPUs (AMD EPYC, Intel Xeon).", "BEEF-vdW single points on a crystal at several volumes in VASP, 2 runs (1 to 9 atoms): 420 to 733 s each on 16 vCPUs (AMD EPYC).", "r²SCAN+rVV10 single points on a crystal at several volumes in VASP, 2 runs (1 to 9 atoms): 94 to 584 s each on 16 vCPUs (AMD EPYC).", "a search with the learned potential PET-MAD, 5 runs (58 atoms): 49 to 119 s each on 16 vCPUs (AMD EPYC, Intel Xeon).", "rev-vdW-DF2 relaxation of a slab in VASP, with the learned potential PET-MAD choosing the steps, 13 runs (58 atoms): 362 to 1,358 s each on 16 vCPUs (AMD EPYC, Intel Xeon).", "rev-vdW-DF2 single point on a slab in VASP, with Bader's charges by critic2, 11 runs (58 atoms): 382 to 984 s each on 16 vCPUs (AMD EPYC, Intel Xeon).", "RPBE, BEEF-vdW and r²SCAN+rVV10 single points on a slab in VASP, 5 runs (58 atoms): 1,633 to 2,757 s each on 16 vCPUs (AMD EPYC, Intel Xeon).", "rev-vdW-DF2 test for spin in VASP, 5 runs (58 atoms): 791 to 1,581 s each on 16 vCPUs (AMD EPYC, Intel Xeon).", "rev-vdW-DF2 relaxation of a molecule, and its single points in four functionals, in VASP, 2 runs (2 to 4 atoms): 132 to 462 s each on 16 vCPUs (AMD EPYC)."]}